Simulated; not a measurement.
{"formula": "SrMgO2", "space_group": "Pnma", "property": "spin–orbit splittings at the band edges", "method": {"name": "r²SCAN with spin–orbit coupling", "program": "dft", "known_error": "In our tests on 11 semiconductors with no atom heavier than tellurium, r²SCAN's split-off energies were typically 5% under the measured ones (in Carrier and Wei, arXiv:cond-mat/0403409), while its gaps are usually too narrow, and its spin splittings have had only one test against measurement (Sakano et al., arXiv:1205.3005)."}, "notes": ["The bands, and so the gap, were made self-consistent with spin–orbit coupling, with no atom moved.", "The crystal has an inversion, which with time reversal keeps every level twofold, so no band's spins are split.", "The remaining notes are on the crystal's structure and ground state.", "The gap in r²SCAN is typically 20 to 30% too narrow, by our tests."], "caution": "The crystal's structure or ground state is in some doubt; see the notes after the results.", "values": {"r²SCAN_gap_without_the_coupling_eV": 4.38, "r²SCAN_gap_with_the_coupling_eV": 4.38, "valence_top_at": "Γ", "conduction_bottom_at": "Γ", "valence_spin_splitting_meV": 0, "valence_spin_splitting_coefficient_α_eV_Å": 0, "conduction_spin_splitting_meV": 0, "conduction_spin_splitting_coefficient_α_eV_Å": 0}, "structure": {"cell": {"a": 5.828, "b": 3.35, "c": 11.313}, "sites": [["Sr", "4c", 0.1723, 0.25, 0.1309], ["Mg", "4c", 0.3152, 0.25, 0.8685], ["O", "4c", 0.0712, 0.25, 0.7435], ["O", "4c", 0.25, 0.25, 0.4585]], "relaxed_in": "r²SCAN", "starting_structure": "a calculated one from the Open Quantum Materials Database"}, "ground_state": {"method": "r²SCAN", "program": "dft", "energy_above_hull_meV_per_atom": 104, "magnetic_order": "none"}, "notes_on_the_results": {"notes": ["Without the coupling, neither edge is a threefold level that lies clear of the other bands, so no split-off energy is given.", "The remaining notes are on the crystal's structure and ground state.", "Started from a learned potential's guess instead, DFT relaxes the crystal into another form, with space group Pnma and 13.22 Å³ per atom, which is 17 meV per atom lower, and which the energy above the hull doesn't count."]}, "run_times": {"this_property": ["r²SCAN+SOC single point with band energies (16 atoms, 48 k-points, with a search for the band edges over many further k-points): 10 s on 16 vCPUs (AMD EPYC)."]}}